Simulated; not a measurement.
{"formula": "Y2Rh3Ir", "space_group": "R-3m", "property": "Mössbauer parameters", "of": {"nucleus": "193Ir"}, "method": {"name": "r²SCAN", "program": "dft", "known_error": "These runs use's own PAW data, which differ from the ground state's."}, "notes": ["Spin–orbit coupling is left out, which can move the gradients at and beside Ir. In our tests it moved some heavy elements' by next to nothing, and Bi's in Bi₂Se₃ by over half."], "values": {"sites": {"Ir": {"isomer_shift_mm_per_s": 1.39, "quadrupole_splitting_mm_per_s": -2.61, "Vzz_1e21_V_per_m2": -16.9, "asymmetry": 0, "Vzz_axis": "along c"}}}, "structure": {"cell": {"a": 5.301, "c": 13.041}, "sites": [["Y", "6c", 0, 0, 0.3746], ["Rh", "9d", 0.5, 0, 0.5], ["Ir", "3a", 0, 0, 0]], "relaxed_in": "r²SCAN", "starting_structure": "a calculated one from the Alexandria database"}, "ground_state": {"method": "r²SCAN", "program": "dft", "energy_above_hull_meV_per_atom": 0, "magnetic_order": "none"}, "notes_on_the_results": {"notes": ["The parameters are for atoms at rest. Velocities are for the γ ray of 73 keV. The splitting has the sign of eQVzz, for the ground level's tabulated quadrupole moment Q of +751 mb (Stone, IAEA, INDC(NDS)-0833, 2021).", "By Löwdin's projections in the DFT code, Ir's d orbitals hold 8.01 electrons, and dxy + dx²−y² − (dxz + dyz)/2 − dz² is +0.22, with z along the axis of Vzz. These counts move charge from anions to cations, so they compare only between sites with like neighbours, and to about 0.03 electron. A positive imbalance makes Vzz more positive, but uneven p orbitals, which aren't counted, often outweigh it.", "The isomer shift is against Ir metal, from the density at the nucleus by a straight line that is fitted to the measured shifts of 7 sites. So few sites make the known error itself unsure, and five of them are complex ions, which we calculated in salts of our own choice."]}, "run_times": {"this_property": ["r²SCAN single point with electric field gradients (6 atoms, 16×16×16 k-mesh): 43 s on 4 vCPUs (Intel Xeon).", "r²SCAN single point with electric field gradients on a coarser k-mesh as a check (6 atoms, 12×12×12 k-mesh): 40 s on 4 vCPUs (Intel Xeon).", "r²SCAN single point (6 atoms, 1,024 k-points): 15 s on 4 vCPUs (AMD EPYC).", "Together these used 6.5 vCPU-minutes."]}}